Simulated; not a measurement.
{"formula": "CaLaMgAl2Si3O12(OH)", "space_group": "P2_1/m", "property": "orbital make-up of the electronic states", "method": {"name": "r²SCAN, with Löwdin's projections of the states", "program": "our DFT code", "known_error": "In our tests on 61 crystals, our DFT code and VASP agreed within 0.05 eV on a centre and 1 point on a share nine times in ten, but another choice of orbitals often changes a share by 10 to 60% of itself, and typically moves a centre by 0.1 eV, or by 0.3 for an early metal's d and 0.7 for a metal's p."}, "notes": ["Our DFT code projects the states on free atoms' orbitals, made orthogonal by Löwdin's method, and our own script averages over energy, so counts and shares are approximate.", "A shell's centre is the mean energy of the middle 80% of its filled states, over all its element's atoms, and its marks are the means around their 10% and 90% points. Its count includes its share of the bonds, so a formally empty shell has one too.", "What a shell has below the lowest energy that is counted, as in the 2s bands of N, O and F, is left out, so its count can be short.", "Energies are from the valence-band top, and states are counted down to −12 eV. A shell may have gaps between its marks, so its centre is a mean and needn't be a level. Weight in a distant band can pull a mark far out, and the centre too.", "The shares of the highest filled and the lowest empty state are means over any states that are degenerate with them. Those within 0.3 eV can differ, since a flatter band nearby can outweigh that state.", "The rest of the states lies in shells that aren't named, such as most elements' outer s, or in no orbital, as between the atoms. Most metals' empty p shells aren't projected on, so their neighbours' counts and shares take in part of that weight.", "The empty d shell of Ca is projected on for the shares, and not for the counts.", "The d shells of Ca and La are wide enough to take in part of the neighbours' states, so their weight in the filled states can be too high.", "The f shell of La is empty in the free atom, so its count is mixed in from other states, and its weight in the filled states depends much on the projection.", "r²SCAN puts the empty f levels of La too low, so their share of the lowest empty states can be too high.", "The remaining notes are on the crystal's structure and ground state.", "The gap in r²SCAN is typically 20 to 30% too narrow, by our tests."], "values": {"filled_shells": {"La 5d": {"electrons_per_atom": 1.1, "centre_eV": -2.75, "lower_mark_eV": -5.1, "upper_mark_eV": -1.1}, "La 4f": {"electrons_per_atom": 0.2, "centre_eV": -1.78, "lower_mark_eV": -4.3, "upper_mark_eV": -0.5}, "Al 3p": {"electrons_per_atom": 0.7, "centre_eV": -4.14, "lower_mark_eV": -6.7, "upper_mark_eV": -1.6}, "H 1s": {"electrons_per_atom": 0.4, "centre_eV": -6.29, "lower_mark_eV": -7.8, "upper_mark_eV": -3.4}, "Si 3p": {"electrons_per_atom": 0.9, "centre_eV": -4.31, "lower_mark_eV": -6.3, "upper_mark_eV": -2.2}, "O 2p": {"electrons_per_atom": 5.2, "centre_eV": -2.6, "lower_mark_eV": -5.7, "upper_mark_eV": -0.6}}, "shares_within_0.3_eV_of_the_valence_band_top_percent": {"O 2p": 95, "Al 3p": 1, "the rest": 3}, "shares_within_0.3_eV_of_the_conduction_band_bottom_percent": {"La 4f": 96, "La 5d": 2, "O 2p": 1, "the rest": 1}, "shares_of_the_highest_filled_state_percent": {"O 2p": 96, "the rest": 3}, "shares_of_the_lowest_empty_state_percent": {"La 4f": 89, "La 5d": 8, "O 2p": 1, "the rest": 1}}, "structure": {"cell": {"a": 8.921, "b": 5.667, "c": 10.113, "beta": 114.45}, "sites": [["Ca", "2e", 0.2368, 0.25, 0.348], ["La", "2e", 0.4071, 0.25, 0.0741], ["Mg", "2e", 0.2922, 0.25, 0.711], ["Al", "2a", 0, 0, 0], ["Al", "2c", 0, 0, 0.5], ["H", "2e", 0.0552, 0.25, 0.8183], ["Si", "2e", 0.6643, 0.25, 0.4612], ["Si", "2e", 0.6846, 0.25, 0.7821], ["Si", "2e", 0.8178, 0.25, 0.1815], ["O", "2e", 0.0465, 0.25, 0.6253], ["O", "2e", 0.079, 0.25, 0.9226], ["O", "2e", 0.4884, 0.25, 0.3259], ["O", "2e", 0.535, 0.25, 0.8295], ["O", "2e", 0.6233, 0.25, 0.6058], ["O", "2e", 0.9367, 0.25, 0.0926], ["O", "2e", 0.9565, 0.25, 0.3519], ["O", "4f", 0.2058, 0.5114, 0.1567], ["O", "4f", 0.2347, 0.5071, 0.5352], ["O", "4f", 0.3058, 0.5246, 0.8588]], "relaxed_in": "r²SCAN", "starting_structure": "a calculated one from the Materials Project"}, "ground_state": {"method": "r²SCAN", "program": "our DFT code", "energy_above_hull_meV_per_atom": 0, "magnetic_order": "none"}, "run_times": {"this_property": ["Our DFT code, r²SCAN single point with density of states, 2 runs (44 atoms, 45 k-points, 420-point k-mesh for the density of states): 84 to 87 s each on 16 vCPUs (AMD EPYC).", "Of these, the runs added for the analysis of the shells (methods run: r²SCAN) used 23 vCPU-minutes.", "Of these, the runs added for the analysis of the band edges (methods run: r²SCAN) used 22 vCPU-minutes.", "A calculation may also rest on runs that weren't added for it."]}}